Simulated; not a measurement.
{"material": "amorphous Be₀.₈Al₀.₂O₁.₁ on 4H-SiC", "family": "amorphous insulators on GaN and silicon carbide", "design": {"channel": "4H-SiC", "host": "Be", "guest": "Al", "share": 0.2, "nitrogen": 0}, "what": "one periodic stack of amorphous Be₀.₈Al₀.₂O₁.₁ and 4H-SiC(0001), with two interfaces", "formula": "Al12Be48C120H24O78Si120", "method": "Quenched from the melt with the learned potential PET-MAD, and partly relaxed in r²SCAN with the channel's inner planes held. The barriers use this stack's line-up, HSE06 edges for the channel, and dielectric-dependent PBE0 edges for the vibrating glass. The channel is two mirrored halves, whose backs are capped with hydrogen and face each other across a gap.", "check_against_measurements": {"summary": "Barriers for holes were compared with 18 photoemission values from three groups, mostly of simple oxides on GaN. A change of insulator within one group's values was 0.63 eV off, against 1.03 eV for predicting no change, but among the metal oxides alone it was hardly better than predicting no change. Barriers for electrons failed the same check (1.6 eV off, no better than no change), and oxynitrides, the interface's own dipole and the other properties are unchecked.", "properties": {"barrier for holes": {"bar": "missed, with an error in a change of 0.63 eV, where 0.5 was allowed and predicting no change gives 1.03", "least_change_taken_as_resolved": "0.65 eV"}}, "failed": {"barrier for electrons": "an error in a change of 1.63 eV, against a bar of 0.50 and 1.60 for predicting no change"}}, "known_limit": "Against 12 measured cases on GaN and SiC, ten of this method's conduction edges were within about 0.8 eV, as often high as low. MgO's was about 3 eV too low, and that of an oxide of Al and Ti 1.5 eV too high. So a change in the barrier for electrons between insulators was no better than predicting none.", "caveats": ["By our own rule, a cell is partly crystallised if its cations' strongest Bragg peak is over half a perfect crystal's. Glassy ones have 0.15 to 0.4 of it, and some lie between.", "The hybrid's gaps of these glasses can miss those of real films by about 2 eV either way. Silica's is 9.9 eV against a measured 8.9 (Afanas'ev and Stesmans, 2000), and MgO's barriers on GaN are 2.3 eV for holes and 0.1 for electrons, against a measured 1.2 and 2.8 (Supardan and colleagues, 2019)."], "quench_ps": 13.8, "partly_crystallised": false, "strongest_bragg_peak_of_the_cations": 0.193, "barriers_ev": {"electrons": 1.906, "holes": 2.956}, "r2scan_gap_at_one_k_point_ev": 2.37, "largest_force_left_ev_angstrom": 0.094, "structure_from_learned_potential": {"lattice_angstrom": [[9.228, 5.328, 0.0], [-9.228, 5.328, 0.0], [0.0, 0.0, 44.212]], "sites_fractional": [["Si", 0.005, 0.5065, 0.6176], ["Si", 0.1679, 0.8384, 0.6196], ["Si", 0.0032, 0.0048, 0.6221], ["Si", 0.1703, 0.3399, 0.622], ["Si", 0.3307, 0.6706, 0.6187], ["Si", 0.3411, 0.1719, 0.6225], ["Si", 0.5031, 0.5133, 0.6223], ["Si", 0.6678, 0.8408, 0.6206], ["Si", 0.503, 0.0042, 0.6192], ["Si", 0.6723, 0.3399, 0.6195], ["Si", 0.8322, 0.6721, 0.6204], ["Si", 0.8413, 0.1746, 0.6194], ["C", 0.168, 0.6731, 0.6039], ["C", 0.3362, 0.0055, 0.6061], ["C", 0.1724, 0.1725, 0.6083], ["C", 0.3345, 0.5039, 0.6065], ["C", 0.5007, 0.8371, 0.6058], ["C", 0.5037, 0.342, 0.6075], ["C", 0.6681, 0.6742, 0.6058], ["C", 0.8362, 0.005, 0.6065], ["C", 0.6712, 0.1718, 0.6055], ["C", 0.8363, 0.5064, 0.606], ["C", 0.0004, 0.8376, 0.6064], ["C", 0.0059, 0.3391, 0.6049], ["Si", 0.1669, 0.6678, 0.5621], ["Si", 0.3336, 0.0011, 0.5632], ["Si", 0.168, 0.1679, 0.5641], ["Si", 0.3333, 0.5, 0.5634], ["Si", 0.5002, 0.8339, 0.5629], ["Si", 0.5001, 0.335, 0.5639], ["Si", 0.6667, 0.6679, 0.5632], ["Si", 0.8338, 0.0005, 0.5634], ["Si", 0.6675, 0.1675, 0.5629], ["Si", 0.8335, 0.5012, 0.5629], ["Si", 0.9997, 0.834, 0.5634], ["Si", 0.0014, 0.334, 0.5626], ["C", 0.1667, 0.5, 0.5488], ["C", 0.3333, 0.8333, 0.5488], ["C", 0.1667, 1.0, 0.5488], ["C", 0.3333, 0.3333, 0.5488], ["C", 0.5, 0.6667, 0.5488], ["C", 0.5, 0.1667, 0.5488], ["C", 0.6667, 0.5, 0.5488], ["C", 0.8333, 0.8333, 0.5488], ["C", 0.6667, 1.0, 0.5488], ["C", 0.8333, 0.3333, 0.5488], ["C", 0.0, 0.6667, 0.5488], ["C", 0.0, 0.1667, 0.5488], ["Si", 0.1667, 0.5, 0.5059], ["Si", 0.3333, 0.8333, 0.5059], ["Si", 0.1667, 1.0, 0.5059], ["Si", 0.3333, 0.3333, 0.5059], ["Si", 0.5, 0.6667, 0.5059], ["Si", 0.5, 0.1667, 0.5059], ["Si", 0.6667, 0.5, 0.5059], ["Si", 0.8333, 0.8333, 0.5059], ["Si", 0.6667, 1.0, 0.5059], ["Si", 0.8333, 0.3333, 0.5059], ["Si", 0.0, 0.6667, 0.5059], ["Si", 0.0, 0.1667, 0.5059], ["C", 0.1667, 0.6667, 0.4917], ["C", 0.3333, 0.0, 0.4917], ["C", 0.1667, 0.1667, 0.4917], ["C", 0.3333, 0.5, 0.4917], ["C", 0.5, 0.8333, 0.4917], ["C", 0.5, 0.3333, 0.4917], ["C", 0.6667, 0.6667, 0.4917], ["C", 0.8333, 0.0, 0.4917], ["C", 0.6667, 0.1667, 0.4917], ["C", 0.8333, 0.5, 0.4917], ["C", 0.0, 0.8333, 0.4917], ["C", 0.0, 0.3333, 0.4917], ["Si", 0.1667, 0.6667, 0.449], ["Si", 0.3333, 0.0, 0.449], ["Si", 0.1667, 0.1667, 0.449], ["Si", 0.3333, 0.5, 0.449], ["Si", 0.5, 0.8333, 0.449], ["Si", 0.5, 0.3333, 0.449], ["Si", 0.6667, 0.6667, 0.449], ["Si", 0.8333, 0.0, 0.449], ["Si", 0.6667, 0.1667, 0.449], ["Si", 0.8333, 0.5, 0.449], ["Si", 0.0, 0.8333, 0.449], ["Si", 0.0, 0.3333, 0.449], ["C", 1.0, 0.5, 0.4349], ["C", 0.1667, 0.8333, 0.4349], ["C", 0.0, 0.0, 0.4349], ["C", 0.1667, 0.3333, 0.4349], ["C", 0.3333, 0.6667, 0.4349], ["C", 0.3333, 0.1667, 0.4349], ["C", 0.5, 0.5, 0.4349], ["C", 0.6667, 0.8333, 0.4349], ["C", 0.5, 1.0, 0.4349], ["C", 0.6667, 0.3333, 0.4349], ["C", 0.8333, 0.6667, 0.4349], ["C", 0.8333, 0.1667, 0.4349], ["Si", 1.0, 0.5, 0.392], ["Si", 0.1667, 0.8333, 0.392], ["Si", 0.0, 0.0, 0.392], ["Si", 0.1667, 0.3333, 0.392], ["Si", 0.3333, 0.6667, 0.392], ["Si", 0.3333, 0.1667, 0.392], ["Si", 0.5, 0.5, 0.392], ["Si", 0.6667, 0.8333, 0.392], ["Si", 0.5, 1.0, 0.392], ["Si", 0.6667, 0.3333, 0.392], ["Si", 0.8333, 0.6667, 0.392], ["Si", 0.8333, 0.1667, 0.392], ["C", 0.1667, 0.6667, 0.3778], ["C", 0.3333, 0.0, 0.3778], ["C", 0.1667, 0.1667, 0.3778], ["C", 0.3333, 0.5, 0.3778], ["C", 0.5, 0.8333, 0.3778], ["C", 0.5, 0.3333, 0.3778], ["C", 0.6667, 0.6667, 0.3778], ["C", 0.8333, 0.0, 0.3778], ["C", 0.6667, 0.1667, 0.3778], ["C", 0.8333, 0.5, 0.3778], ["C", 0.0, 0.8333, 0.3778], ["C", 0.0, 0.3333, 0.3778], ["H", 0.1667, 0.6667, 0.3536], ["H", 0.3333, 0.0, 0.3536], ["H", 0.1667, 0.1667, 0.3536], ["H", 0.3333, 0.5, 0.3536], ["H", 0.5, 0.8333, 0.3536], ["H", 0.5, 0.3333, 0.3536], ["H", 0.6667, 0.6667, 0.3536], ["H", 0.8333, 0.0, 0.3536], ["H", 0.6667, 0.1667, 0.3536], ["H", 0.8333, 0.5, 0.3536], ["H", 0.0, 0.8333, 0.3536], ["H", 0.0, 0.3333, 0.3536], ["Si", 0.0029, 0.4966, 0.9997], ["Si", 0.1605, 0.8257, 0.0009], ["Si", 0.9985, 0.9964, 0.9984], ["Si", 0.1575, 0.3251, 0.0001], ["Si", 0.3335, 0.6707, 0.9997], ["Si", 0.3276, 0.1678, 0.0003], ["Si", 0.4995, 0.5007, 0.0001], ["Si", 0.6653, 0.831, 0.0006], ["Si", 0.5017, 0.0008, 0.0003], ["Si", 0.658, 0.3283, 0.0009], ["Si", 0.8318, 0.6651, 0.9998], ["Si", 0.828, 0.1709, 0.0006], ["C", 0.1659, 0.6637, 0.015], ["C", 0.3308, 0.9985, 0.0121], ["C", 0.1617, 0.1627, 0.0146], ["C", 0.3286, 0.4986, 0.0121], ["C", 0.4987, 0.8335, 0.0148], ["C", 0.4954, 0.3321, 0.0151], ["C", 0.6661, 0.6653, 0.0146], ["C", 0.8334, 0.002, 0.0125], ["C", 0.6621, 0.1656, 0.0154], ["C", 0.8318, 0.4955, 0.0125], ["C", 0.9981, 0.8325, 0.0145], ["C", 0.9973, 0.3313, 0.0151], ["Si", 0.1665, 0.6658, 0.0573], ["Si", 0.333, 0.9999, 0.0564], ["Si", 0.1656, 0.1658, 0.0571], ["Si", 0.3323, 0.4999, 0.0563], ["Si", 0.4996, 0.8333, 0.0572], ["Si", 0.4992, 0.3332, 0.0573], ["Si", 0.6667, 0.6664, 0.057], ["Si", 0.834, 0.0006, 0.0563], ["Si", 0.6659, 0.1664, 0.0576], ["Si", 0.8332, 0.4991, 0.0564], ["Si", 0.9996, 0.8336, 0.057], ["Si", 0.9997, 0.3331, 0.0574], ["C", 0.1667, 0.5, 0.0711], ["C", 0.3333, 0.8333, 0.0711], ["C", 0.1667, 1.0, 0.0711], ["C", 0.3333, 0.3333, 0.0711], ["C", 0.5, 0.6667, 0.0711], ["C", 0.5, 0.1667, 0.0711], ["C", 0.6667, 0.5, 0.0711], ["C", 0.8333, 0.8333, 0.0711], ["C", 0.6667, 1.0, 0.0711], ["C", 0.8333, 0.3333, 0.0711], ["C", 0.0, 0.6667, 0.0711], ["C", 0.0, 0.1667, 0.0711], ["Si", 0.1667, 0.5, 0.1139], ["Si", 0.3333, 0.8333, 0.1139], ["Si", 0.1667, 1.0, 0.1139], ["Si", 0.3333, 0.3333, 0.1139], ["Si", 0.5, 0.6667, 0.1139], ["Si", 0.5, 0.1667, 0.1139], ["Si", 0.6667, 0.5, 0.1139], ["Si", 0.8333, 0.8333, 0.1139], ["Si", 0.6667, 1.0, 0.1139], ["Si", 0.8333, 0.3333, 0.1139], ["Si", 0.0, 0.6667, 0.1139], ["Si", 0.0, 0.1667, 0.1139], ["C", 0.1667, 0.6667, 0.1282], ["C", 0.3333, 0.0, 0.1282], ["C", 0.1667, 0.1667, 0.1282], ["C", 0.3333, 0.5, 0.1282], ["C", 0.5, 0.8333, 0.1282], ["C", 0.5, 0.3333, 0.1282], ["C", 0.6667, 0.6667, 0.1282], ["C", 0.8333, 0.0, 0.1282], ["C", 0.6667, 0.1667, 0.1282], ["C", 0.8333, 0.5, 0.1282], ["C", 0.0, 0.8333, 0.1282], ["C", 0.0, 0.3333, 0.1282], ["Si", 0.1667, 0.6667, 0.1709], ["Si", 0.3333, 0.0, 0.1709], ["Si", 0.1667, 0.1667, 0.1709], ["Si", 0.3333, 0.5, 0.1709], ["Si", 0.5, 0.8333, 0.1709], ["Si", 0.5, 0.3333, 0.1709], ["Si", 0.6667, 0.6667, 0.1709], ["Si", 0.8333, 0.0, 0.1709], ["Si", 0.6667, 0.1667, 0.1709], ["Si", 0.8333, 0.5, 0.1709], ["Si", 0.0, 0.8333, 0.1709], ["Si", 0.0, 0.3333, 0.1709], ["C", 1.0, 0.5, 0.185], ["C", 0.1667, 0.8333, 0.185], ["C", 0.0, 0.0, 0.185], ["C", 0.1667, 0.3333, 0.185], ["C", 0.3333, 0.6667, 0.185], ["C", 0.3333, 0.1667, 0.185], ["C", 0.5, 0.5, 0.185], ["C", 0.6667, 0.8333, 0.185], ["C", 0.5, 1.0, 0.185], ["C", 0.6667, 0.3333, 0.185], ["C", 0.8333, 0.6667, 0.185], ["C", 0.8333, 0.1667, 0.185], ["Si", 1.0, 0.5, 0.2278], ["Si", 0.1667, 0.8333, 0.2278], ["Si", 0.0, 0.0, 0.2278], ["Si", 0.1667, 0.3333, 0.2278], ["Si", 0.3333, 0.6667, 0.2278], ["Si", 0.3333, 0.1667, 0.2278], ["Si", 0.5, 0.5, 0.2278], ["Si", 0.6667, 0.8333, 0.2278], ["Si", 0.5, 1.0, 0.2278], ["Si", 0.6667, 0.3333, 0.2278], ["Si", 0.8333, 0.6667, 0.2278], ["Si", 0.8333, 0.1667, 0.2278], ["C", 0.1667, 0.6667, 0.2421], ["C", 0.3333, 0.0, 0.2421], ["C", 0.1667, 0.1667, 0.2421], ["C", 0.3333, 0.5, 0.2421], ["C", 0.5, 0.8333, 0.2421], ["C", 0.5, 0.3333, 0.2421], ["C", 0.6667, 0.6667, 0.2421], ["C", 0.8333, 0.0, 0.2421], ["C", 0.6667, 0.1667, 0.2421], ["C", 0.8333, 0.5, 0.2421], ["C", 0.0, 0.8333, 0.2421], ["C", 0.0, 0.3333, 0.2421], ["H", 0.1667, 0.6667, 0.2663], ["H", 0.3333, 0.0, 0.2663], ["H", 0.1667, 0.1667, 0.2663], ["H", 0.3333, 0.5, 0.2663], ["H", 0.5, 0.8333, 0.2663], ["H", 0.5, 0.3333, 0.2663], ["H", 0.6667, 0.6667, 0.2663], ["H", 0.8333, 0.0, 0.2663], ["H", 0.6667, 0.1667, 0.2663], ["H", 0.8333, 0.5, 0.2663], ["H", 0.0, 0.8333, 0.2663], ["H", 0.0, 0.3333, 0.2663], ["Be", 0.4593, 0.3718, 0.8735], ["Be", 0.1442, 0.2169, 0.7836], ["O", 0.6506, 0.8254, 0.9645], ["Be", 0.1709, 0.6657, 0.9487], ["Be", 0.1601, 0.8574, 0.6946], ["O", 0.0048, 0.8133, 0.9168], ["O", 0.0504, 0.2218, 0.8672], ["O", 0.1087, 0.4052, 0.9088], ["O", 0.0303, 0.0624, 0.769], ["Be", 0.5555, 0.2673, 0.8296], ["O", 0.3386, 0.7036, 0.9617], ["Be", 0.5238, 0.1687, 0.6678], ["O", 0.8194, 0.2078, 0.9644], ["O", 0.8791, 0.9651, 0.9037], ["O", 0.0715, 0.3129, 0.782], ["Be", 0.027, 0.0706, 0.8861], ["Be", 0.1516, 0.5561, 0.8954], ["O", 0.8099, 0.9166, 0.8112], ["Be", 0.7626, 0.2429, 0.8944], ["Be", 0.1014, 0.4701, 0.7822], ["Be", 0.9263, 0.9169, 0.7853], ["Be", 0.9401, 0.4548, 0.7219], ["O", 0.3245, 0.2997, 0.7075], ["O", 0.4746, 0.231, 0.8598], ["O", 0.3184, 0.1891, 0.963], ["O", 0.8486, 0.6759, 0.9637], ["O", 0.0065, 0.0076, 0.6581], ["O", 0.8383, 0.2043, 0.8157], ["O", 0.0488, 0.5133, 0.7502], ["Be", 0.9097, 0.2107, 0.7845], ["Be", 0.7319, 0.7392, 0.8035], ["Be", 0.1842, 0.2809, 0.8463], ["O", 0.6733, 0.0613, 0.7015], ["Be", 0.389, 0.381, 0.7373], ["Be", 0.5185, 0.2288, 0.8926], ["Be", 0.1141, 0.0448, 0.8292], ["O", 0.2902, 0.0036, 0.7101], ["Be", 0.9931, 0.7514, 0.9483], ["Be", 0.3355, 0.9742, 0.7418], ["O", 0.9355, 0.0562, 0.7109], ["Be", 0.9463, 0.9154, 0.9268], ["O", 0.5164, 0.0384, 0.7483], ["O", 0.1391, 0.787, 0.9645], ["O", 0.8015, 0.762, 0.7701], ["Al", 0.9879, 0.3138, 0.9418], ["O", 0.5011, 0.5405, 0.7476], ["Be", 0.1913, 0.8951, 0.7944], ["O", 0.5538, 0.2281, 0.7033], ["Be", 0.3457, 0.5637, 0.8641], ["O", 0.6961, 0.9915, 0.8632], ["O", 0.3195, 0.7797, 0.75], ["Be", 0.5858, 0.1164, 0.7186], ["O", 0.5168, 0.0176, 0.6564], ["O", 0.1399, 0.6929, 0.7012], ["O", 0.8007, 0.6877, 0.8321], ["O", 0.3104, 0.3982, 0.8683], ["Be", 0.9324, 0.0738, 0.7453], ["O", 0.8167, 0.1084, 0.7592], ["O", 0.5031, 0.4907, 0.9638], ["Al", 0.8578, 0.6711, 0.6962], ["O", 0.216, 0.5886, 0.8632], ["Be", 0.0756, 0.7484, 0.8969], ["O", 0.037, 0.4955, 0.9624], ["Al", 0.5188, 0.8452, 0.946], ["Be", 0.9712, 0.29, 0.8837], ["Be", 0.3492, 0.1658, 0.6967], ["O", 0.8225, 0.4952, 0.7083], ["O", 0.2372, 0.7858, 0.8075], ["O", 0.0178, 0.0002, 0.9607], ["Be", 0.6407, 0.172, 0.9465], ["O", 0.1913, 0.1993, 0.8189], ["Al", 0.6619, 0.7143, 0.7428], ["O", 0.4738, 0.3306, 0.9083], ["O", 0.3054, 0.6686, 0.6552], ["O", 0.1513, 0.1717, 0.9125], ["O", 0.3299, 0.312, 0.7715], ["O", 0.4651, 0.8046, 0.7001], ["Be", 0.5186, 0.075, 0.7845], ["O", 0.4956, 0.6963, 0.8618], ["Be", 0.6943, 0.3677, 0.6907], ["O", 0.6684, 0.3243, 0.6565], ["O", 0.6572, 0.8401, 0.6582], ["Be", 0.1797, 0.3084, 0.8947], ["Be", 0.5756, 0.9285, 0.6788], ["Be", 0.9857, 0.968, 0.6911], ["Al", 0.8636, 0.366, 0.831], ["Be", 0.3052, 0.729, 0.7835], ["O", 0.8613, 0.1925, 0.9104], ["O", 0.2816, 0.0141, 0.7717], ["O", 0.4966, 0.197, 0.7985], ["O", 0.6216, 0.1932, 0.911], ["O", 0.8731, 0.3494, 0.8706], ["O", 0.147, 0.672, 0.914], ["Be", 0.7109, 0.5264, 0.8408], ["Be", 0.0116, 0.3676, 0.669], ["O", 0.5874, 0.989, 0.7987], ["O", 0.7084, 0.6959, 0.7057], ["O", 0.022, 0.5108, 0.6548], ["O", 0.0557, 0.7217, 0.8612], ["O", 0.2803, 0.5294, 0.707], ["Be", 0.2646, 0.389, 0.69], ["Be", 0.1558, 0.6702, 0.6669], ["Be", 0.6531, 0.6879, 0.6715], ["O", 0.7175, 0.3958, 0.8287], ["O", 0.1637, 0.8193, 0.656], ["O", 0.372, 0.168, 0.6593], ["Al", 0.4159, 0.5171, 0.783], ["Al", 0.7299, 0.0162, 0.8242], ["Be", 0.5694, 0.6256, 0.8439], ["O", 0.8042, 0.6646, 0.6573], ["O", 0.1212, 0.2869, 0.9633], ["Al", 0.4847, 0.3377, 0.9464], ["O", 0.5835, 0.8873, 0.91], ["O", 0.9535, 0.3375, 0.7032], ["O", 0.587, 0.5096, 0.8601], ["Al", 0.9712, 0.8117, 0.8443], ["O", 0.5276, 0.009, 0.9625], ["O", 0.0573, 0.9843, 0.8606], ["Al", 0.2034, 0.6207, 0.728], ["Be", 0.6588, 0.9851, 0.7664], ["Be", 0.4766, 0.8413, 0.734], ["O", 0.0235, 0.502, 0.8143], ["Be", 0.3757, 0.6593, 0.685], ["Al", 0.8558, 0.15, 0.6951], ["Be", 0.1565, 0.159, 0.9471], ["O", 0.1617, 0.3521, 0.66], ["Be", 0.7634, 0.0091, 0.8991], ["O", 0.6202, 0.2985, 0.9637], ["O", 0.0062, 0.8413, 0.7026], ["Al", 0.1408, 0.6537, 0.8359], ["Be", 0.5716, 0.8471, 0.8764], ["O", 0.8743, 0.2016, 0.656], ["O", 0.5986, 0.8345, 0.7515], ["Be", 0.3607, 0.1799, 0.7821], ["O", 0.5083, 0.548, 0.6588], ["O", 0.5571, 0.6199, 0.8084], ["O", 0.2856, 0.5744, 0.7873], ["O", 0.0614, 0.9006, 0.8094]]}, "structure_after_r2scan": {"lattice_angstrom": [[9.228, 5.328, 0.0], [-9.228, 5.328, 0.0], [0.0, 0.0, 44.212]], "sites_fractional": [["Si", 0.0042, 0.5036, 0.6176], ["Si", 0.1673, 0.8349, 0.6194], ["Si", 0.0031, 0.0018, 0.6216], ["Si", 0.1692, 0.3364, 0.6213], ["Si", 0.3306, 0.6679, 0.6182], ["Si", 0.3407, 0.169, 0.6219], ["Si", 0.5019, 0.5107, 0.6217], ["Si", 0.6686, 0.8383, 0.6201], ["Si", 0.5031, 0.0016, 0.6193], ["Si", 0.6712, 0.3373, 0.6192], ["Si", 0.8319, 0.6692, 0.6198], ["Si", 0.84, 0.1715, 0.6191], ["C", 0.1675, 0.6703, 0.6038], ["C", 0.3358, 0.0024, 0.6061], ["C", 0.172, 0.1698, 0.608], ["C", 0.3336, 0.5014, 0.606], ["C", 0.5009, 0.8347, 0.6057], ["C", 0.503, 0.3399, 0.6073], ["C", 0.668, 0.6716, 0.6055], ["C", 0.8364, 0.003, 0.6063], ["C", 0.6705, 0.1694, 0.6054], ["C", 0.8359, 0.5038, 0.6059], ["C", 0.0004, 0.8351, 0.6061], ["C", 0.0046, 0.3364, 0.6048], ["Si", 0.1667, 0.6673, 0.5621], ["Si", 0.3335, 0.0004, 0.5632], ["Si", 0.168, 0.1674, 0.564], ["Si", 0.3332, 0.4995, 0.5632], ["Si", 0.5001, 0.8335, 0.5629], ["Si", 0.5, 0.3347, 0.5638], ["Si", 0.6666, 0.6675, 0.5631], ["Si", 0.8338, 0.0001, 0.5633], ["Si", 0.6673, 0.1669, 0.5629], ["Si", 0.8336, 0.5007, 0.5629], ["Si", 0.9997, 0.8335, 0.5633], ["Si", 0.0012, 0.3337, 0.5626], ["C", 0.1667, 0.5, 0.5488], ["C", 0.3333, 0.8333, 0.5488], ["C", 0.1667, 1.0, 0.5488], ["C", 0.3333, 0.3333, 0.5488], ["C", 0.5, 0.6667, 0.5488], ["C", 0.5, 0.1667, 0.5488], ["C", 0.6667, 0.5, 0.5488], ["C", 0.8333, 0.8333, 0.5488], ["C", 0.6667, 1.0, 0.5488], ["C", 0.8333, 0.3333, 0.5488], ["C", 0.0, 0.6667, 0.5488], ["C", 0.0, 0.1667, 0.5488], ["Si", 0.1667, 0.5, 0.5059], ["Si", 0.3333, 0.8333, 0.5059], ["Si", 0.1667, 1.0, 0.5059], ["Si", 0.3333, 0.3333, 0.5059], ["Si", 0.5, 0.6667, 0.5059], ["Si", 0.5, 0.1667, 0.5059], ["Si", 0.6667, 0.5, 0.5059], ["Si", 0.8333, 0.8333, 0.5059], ["Si", 0.6667, 1.0, 0.5059], ["Si", 0.8333, 0.3333, 0.5059], ["Si", 0.0, 0.6667, 0.5059], ["Si", 0.0, 0.1667, 0.5059], ["C", 0.1667, 0.6667, 0.4917], ["C", 0.3333, 0.0, 0.4917], ["C", 0.1667, 0.1667, 0.4917], ["C", 0.3333, 0.5, 0.4917], ["C", 0.5, 0.8333, 0.4917], ["C", 0.5, 0.3333, 0.4917], ["C", 0.6667, 0.6667, 0.4917], ["C", 0.8333, 0.0, 0.4917], ["C", 0.6667, 0.1667, 0.4917], ["C", 0.8333, 0.5, 0.4917], ["C", 0.0, 0.8333, 0.4917], ["C", 0.0, 0.3333, 0.4917], ["Si", 0.1667, 0.6667, 0.449], ["Si", 0.3333, 0.0, 0.449], ["Si", 0.1667, 0.1667, 0.449], ["Si", 0.3333, 0.5, 0.449], ["Si", 0.5, 0.8333, 0.449], ["Si", 0.5, 0.3333, 0.449], ["Si", 0.6667, 0.6667, 0.449], ["Si", 0.8333, 0.0, 0.449], ["Si", 0.6667, 0.1667, 0.449], ["Si", 0.8333, 0.5, 0.449], ["Si", 0.0, 0.8333, 0.449], ["Si", 0.0, 0.3333, 0.449], ["C", 1.0, 0.5, 0.4349], ["C", 0.1667, 0.8333, 0.4349], ["C", 0.0, 0.0, 0.4349], ["C", 0.1667, 0.3333, 0.4349], ["C", 0.3333, 0.6667, 0.4349], ["C", 0.3333, 0.1667, 0.4349], ["C", 0.5, 0.5, 0.4349], ["C", 0.6667, 0.8333, 0.4349], ["C", 0.5, 1.0, 0.4349], ["C", 0.6667, 0.3333, 0.4349], ["C", 0.8333, 0.6667, 0.4349], ["C", 0.8333, 0.1667, 0.4349], ["Si", 1.0, 0.5, 0.392], ["Si", 0.1667, 0.8333, 0.392], ["Si", 0.0, 0.0, 0.392], ["Si", 0.1667, 0.3333, 0.392], ["Si", 0.3333, 0.6667, 0.392], ["Si", 0.3333, 0.1667, 0.392], ["Si", 0.5, 0.5, 0.392], ["Si", 0.6667, 0.8333, 0.392], ["Si", 0.5, 1.0, 0.392], ["Si", 0.6667, 0.3333, 0.392], ["Si", 0.8333, 0.6667, 0.392], ["Si", 0.8333, 0.1667, 0.392], ["C", 0.1667, 0.6667, 0.3778], ["C", 0.3333, 0.0, 0.3778], ["C", 0.1667, 0.1667, 0.3778], ["C", 0.3333, 0.5, 0.3778], ["C", 0.5, 0.8333, 0.3778], ["C", 0.5, 0.3333, 0.3778], ["C", 0.6667, 0.6667, 0.3778], ["C", 0.8333, 0.0, 0.3778], ["C", 0.6667, 0.1667, 0.3778], ["C", 0.8333, 0.5, 0.3778], ["C", 0.0, 0.8333, 0.3778], ["C", 0.0, 0.3333, 0.3778], ["H", 0.1667, 0.6667, 0.3536], ["H", 0.3333, 0.0, 0.3536], ["H", 0.1667, 0.1667, 0.3536], ["H", 0.3333, 0.5, 0.3536], ["H", 0.5, 0.8333, 0.3536], ["H", 0.5, 0.3333, 0.3536], ["H", 0.6667, 0.6667, 0.3536], ["H", 0.8333, 0.0, 0.3536], ["H", 0.6667, 0.1667, 0.3536], ["H", 0.8333, 0.5, 0.3536], ["H", 0.0, 0.8333, 0.3536], ["H", 0.0, 0.3333, 0.3536], ["Si", 0.0023, 0.4942, 0.9995], ["Si", 0.1601, 0.8232, 0.0006], ["Si", 0.9982, 0.9939, 0.9984], ["Si", 0.1576, 0.3226, 0.9999], ["Si", 0.333, 0.668, 0.9997], ["Si", 0.3274, 0.1653, 0.0003], ["Si", 0.499, 0.4987, 0.9996], ["Si", 0.6648, 0.8289, 0.0003], ["Si", 0.5011, 0.9985, 0.0002], ["Si", 0.6582, 0.3267, 0.0008], ["Si", 0.8312, 0.6631, 0.9994], ["Si", 0.8275, 0.1685, 0.0005], ["C", 0.1654, 0.6616, 0.0149], ["C", 0.3302, 0.9963, 0.0119], ["C", 0.1617, 0.1606, 0.0146], ["C", 0.3284, 0.4965, 0.0119], ["C", 0.4984, 0.8315, 0.0147], ["C", 0.4953, 0.3305, 0.0149], ["C", 0.6655, 0.6635, 0.0143], ["C", 0.8328, 0.9999, 0.0123], ["C", 0.6618, 0.1638, 0.0154], ["C", 0.8315, 0.4941, 0.0124], ["C", 0.9977, 0.8301, 0.0144], ["C", 0.9971, 0.3292, 0.0149], ["Si", 0.1664, 0.6653, 0.0572], ["Si", 0.3328, 0.9994, 0.0563], ["Si", 0.1654, 0.1653, 0.057], ["Si", 0.3322, 0.4994, 0.0562], ["Si", 0.4995, 0.8329, 0.0571], ["Si", 0.4992, 0.3329, 0.0572], ["Si", 0.6666, 0.666, 0.0568], ["Si", 0.8338, 0.0002, 0.0562], ["Si", 0.6658, 0.1661, 0.0575], ["Si", 0.8331, 0.4988, 0.0562], ["Si", 0.9995, 0.8332, 0.0568], ["Si", 0.9996, 0.3327, 0.0572], ["C", 0.1667, 0.5, 0.0711], ["C", 0.3333, 0.8333, 0.0711], ["C", 0.1667, 1.0, 0.0711], ["C", 0.3333, 0.3333, 0.0711], ["C", 0.5, 0.6667, 0.0711], ["C", 0.5, 0.1667, 0.0711], ["C", 0.6667, 0.5, 0.0711], ["C", 0.8333, 0.8333, 0.0711], ["C", 0.6667, 1.0, 0.0711], ["C", 0.8333, 0.3333, 0.0711], ["C", 0.0, 0.6667, 0.0711], ["C", 0.0, 0.1667, 0.0711], ["Si", 0.1667, 0.5, 0.1139], ["Si", 0.3333, 0.8333, 0.1139], ["Si", 0.1667, 1.0, 0.1139], ["Si", 0.3333, 0.3333, 0.1139], ["Si", 0.5, 0.6667, 0.1139], ["Si", 0.5, 0.1667, 0.1139], ["Si", 0.6667, 0.5, 0.1139], ["Si", 0.8333, 0.8333, 0.1139], ["Si", 0.6667, 1.0, 0.1139], ["Si", 0.8333, 0.3333, 0.1139], ["Si", 0.0, 0.6667, 0.1139], ["Si", 0.0, 0.1667, 0.1139], ["C", 0.1667, 0.6667, 0.1282], ["C", 0.3333, 0.0, 0.1282], ["C", 0.1667, 0.1667, 0.1282], ["C", 0.3333, 0.5, 0.1282], ["C", 0.5, 0.8333, 0.1282], ["C", 0.5, 0.3333, 0.1282], ["C", 0.6667, 0.6667, 0.1282], ["C", 0.8333, 0.0, 0.1282], ["C", 0.6667, 0.1667, 0.1282], ["C", 0.8333, 0.5, 0.1282], ["C", 0.0, 0.8333, 0.1282], ["C", 0.0, 0.3333, 0.1282], ["Si", 0.1667, 0.6667, 0.1709], ["Si", 0.3333, 0.0, 0.1709], ["Si", 0.1667, 0.1667, 0.1709], ["Si", 0.3333, 0.5, 0.1709], ["Si", 0.5, 0.8333, 0.1709], ["Si", 0.5, 0.3333, 0.1709], ["Si", 0.6667, 0.6667, 0.1709], ["Si", 0.8333, 0.0, 0.1709], ["Si", 0.6667, 0.1667, 0.1709], ["Si", 0.8333, 0.5, 0.1709], ["Si", 0.0, 0.8333, 0.1709], ["Si", 0.0, 0.3333, 0.1709], ["C", 1.0, 0.5, 0.185], ["C", 0.1667, 0.8333, 0.185], ["C", 0.0, 0.0, 0.185], ["C", 0.1667, 0.3333, 0.185], ["C", 0.3333, 0.6667, 0.185], ["C", 0.3333, 0.1667, 0.185], ["C", 0.5, 0.5, 0.185], ["C", 0.6667, 0.8333, 0.185], ["C", 0.5, 1.0, 0.185], ["C", 0.6667, 0.3333, 0.185], ["C", 0.8333, 0.6667, 0.185], ["C", 0.8333, 0.1667, 0.185], ["Si", 1.0, 0.5, 0.2278], ["Si", 0.1667, 0.8333, 0.2278], ["Si", 0.0, 0.0, 0.2278], ["Si", 0.1667, 0.3333, 0.2278], ["Si", 0.3333, 0.6667, 0.2278], ["Si", 0.3333, 0.1667, 0.2278], ["Si", 0.5, 0.5, 0.2278], ["Si", 0.6667, 0.8333, 0.2278], ["Si", 0.5, 1.0, 0.2278], ["Si", 0.6667, 0.3333, 0.2278], ["Si", 0.8333, 0.6667, 0.2278], ["Si", 0.8333, 0.1667, 0.2278], ["C", 0.1667, 0.6667, 0.2421], ["C", 0.3333, 0.0, 0.2421], ["C", 0.1667, 0.1667, 0.2421], ["C", 0.3333, 0.5, 0.2421], ["C", 0.5, 0.8333, 0.2421], ["C", 0.5, 0.3333, 0.2421], ["C", 0.6667, 0.6667, 0.2421], ["C", 0.8333, 0.0, 0.2421], ["C", 0.6667, 0.1667, 0.2421], ["C", 0.8333, 0.5, 0.2421], ["C", 0.0, 0.8333, 0.2421], ["C", 0.0, 0.3333, 0.2421], ["H", 0.1667, 0.6667, 0.2663], ["H", 0.3333, 0.0, 0.2663], ["H", 0.1667, 0.1667, 0.2663], ["H", 0.3333, 0.5, 0.2663], ["H", 0.5, 0.8333, 0.2663], ["H", 0.5, 0.3333, 0.2663], ["H", 0.6667, 0.6667, 0.2663], ["H", 0.8333, 0.0, 0.2663], ["H", 0.6667, 0.1667, 0.2663], ["H", 0.8333, 0.5, 0.2663], ["H", 0.0, 0.8333, 0.2663], ["H", 0.0, 0.3333, 0.2663], ["Be", 0.4575, 0.3565, 0.8736], ["Be", 0.1415, 0.1993, 0.7833], ["O", 0.6499, 0.8226, 0.9642], ["Be", 0.1705, 0.6596, 0.9487], ["Be", 0.1586, 0.8482, 0.6941], ["O", 0.005, 0.8045, 0.9163], ["O", 0.049, 0.2091, 0.867], ["O", 0.1087, 0.3949, 0.9085], ["O", 0.0277, 0.0449, 0.7687], ["Be", 0.5503, 0.2447, 0.8305], ["O", 0.3377, 0.6993, 0.9616], ["Be", 0.5252, 0.1646, 0.6684], ["O", 0.8186, 0.2054, 0.9641], ["O", 0.8762, 0.9532, 0.9041], ["O", 0.0697, 0.2962, 0.7813], ["Be", 0.0234, 0.0564, 0.886], ["Be", 0.1531, 0.5469, 0.8952], ["O", 0.805, 0.8971, 0.8104], ["Be", 0.7648, 0.234, 0.8949], ["Be", 0.101, 0.4545, 0.7823], ["Be", 0.9244, 0.8983, 0.7847], ["Be", 0.9399, 0.4451, 0.7223], ["O", 0.3142, 0.2861, 0.707], ["O", 0.4711, 0.2132, 0.8609], ["O", 0.3184, 0.1855, 0.9628], ["O", 0.8472, 0.6727, 0.9632], ["O", 0.0085, 0.0026, 0.6576], ["O", 0.8385, 0.1872, 0.816], ["O", 0.0512, 0.5014, 0.7501], ["Be", 0.9089, 0.1943, 0.7847], ["Be", 0.7313, 0.7194, 0.803], ["Be", 0.1821, 0.2655, 0.846], ["O", 0.6745, 0.048, 0.7022], ["Be", 0.3837, 0.3634, 0.737], ["Be", 0.5183, 0.2178, 0.8937], ["Be", 0.1083, 0.0275, 0.8288], ["O", 0.2858, 0.0004, 0.7087], ["Be", 0.9926, 0.7448, 0.9481], ["Be", 0.339, 0.9894, 0.7406], ["O", 0.9403, 0.0511, 0.7104], ["Be", 0.9451, 0.9055, 0.9273], ["O", 0.5059, 0.0357, 0.7481], ["O", 0.1382, 0.7819, 0.9641], ["O", 0.8009, 0.7424, 0.7697], ["Al", 0.9886, 0.309, 0.9421], ["O", 0.4972, 0.5229, 0.7474], ["Be", 0.1882, 0.8782, 0.7935], ["O", 0.5663, 0.2221, 0.7032], ["Be", 0.3439, 0.5487, 0.8637], ["O", 0.6946, 0.9751, 0.8632], ["O", 0.3294, 0.7526, 0.7505], ["Be", 0.5901, 0.1082, 0.7192], ["O", 0.5183, 0.0134, 0.6566], ["O", 0.1462, 0.6888, 0.7014], ["O", 0.8014, 0.6668, 0.831], ["O", 0.3089, 0.3834, 0.8679], ["Be", 0.9346, 0.0621, 0.7448], ["O", 0.8175, 0.0936, 0.7591], ["O", 0.5016, 0.4871, 0.9633], ["Al", 0.8571, 0.662, 0.6952], ["O", 0.216, 0.576, 0.8629], ["Be", 0.0752, 0.7376, 0.8967], ["O", 0.037, 0.4913, 0.9621], ["Al", 0.5169, 0.8409, 0.9461], ["Be", 0.9718, 0.2786, 0.884], ["Be", 0.3274, 0.1524, 0.6941], ["O", 0.8266, 0.4892, 0.7078], ["O", 0.2357, 0.7695, 0.8065], ["O", 0.0187, 0.9953, 0.9606], ["Be", 0.6448, 0.1695, 0.9472], ["O", 0.1891, 0.1824, 0.8187], ["Al", 0.6614, 0.6943, 0.7425], ["O", 0.4743, 0.3218, 0.9086], ["O", 0.3046, 0.6626, 0.6547], ["O", 0.1504, 0.1597, 0.9123], ["O", 0.3279, 0.2948, 0.7714], ["O", 0.4689, 0.79, 0.6991], ["Be", 0.5215, 0.0597, 0.784], ["O", 0.4953, 0.6806, 0.8615], ["Be", 0.6988, 0.3609, 0.6904], ["O", 0.6671, 0.322, 0.6562], ["O", 0.6612, 0.8367, 0.6578], ["Be", 0.1791, 0.2958, 0.8945], ["Be", 0.5776, 0.9195, 0.6787], ["Be", 0.9856, 0.9596, 0.6904], ["Al", 0.8622, 0.3493, 0.831], ["Be", 0.3075, 0.7093, 0.7839], ["O", 0.8621, 0.1819, 0.9106], ["O", 0.2695, 0.0003, 0.7708], ["O", 0.4868, 0.1704, 0.8], ["O", 0.6249, 0.1865, 0.9115], ["O", 0.8741, 0.3379, 0.8707], ["O", 0.1481, 0.663, 0.9138], ["Be", 0.7084, 0.5061, 0.8399], ["Be", 0.0093, 0.3615, 0.6685], ["O", 0.5897, 0.972, 0.7977], ["O", 0.7062, 0.6829, 0.7051], ["O", 0.0218, 0.5062, 0.6548], ["O", 0.0565, 0.7088, 0.8611], ["O", 0.2786, 0.5181, 0.7057], ["Be", 0.2566, 0.3773, 0.6895], ["Be", 0.1584, 0.6653, 0.6669], ["Be", 0.6536, 0.6824, 0.6709], ["O", 0.7123, 0.3729, 0.8283], ["O", 0.1627, 0.8129, 0.6559], ["O", 0.3718, 0.1648, 0.6589], ["Al", 0.4133, 0.4981, 0.7832], ["Al", 0.729, 0.999, 0.8245], ["Be", 0.5669, 0.6084, 0.8434], ["O", 0.8027, 0.6596, 0.6566], ["O", 0.1206, 0.2812, 0.9631], ["Al", 0.4849, 0.3334, 0.9467], ["O", 0.5785, 0.8757, 0.9097], ["O", 0.9526, 0.3291, 0.7029], ["O", 0.5841, 0.4911, 0.8589], ["Al", 0.9683, 0.7944, 0.8443], ["O", 0.528, 0.0054, 0.9624], ["O", 0.0484, 0.968, 0.8602], ["Al", 0.2045, 0.6083, 0.7274], ["Be", 0.6692, 0.9625, 0.7678], ["Be", 0.477, 0.8147, 0.7331], ["O", 0.0207, 0.4858, 0.8141], ["Be", 0.3786, 0.6458, 0.6833], ["Al", 0.8563, 0.1413, 0.6946], ["Be", 0.1564, 0.1521, 0.947], ["O", 0.1585, 0.3445, 0.6593], ["Be", 0.7598, 0.9955, 0.8993], ["O", 0.6209, 0.2959, 0.9636], ["O", 0.0044, 0.832, 0.7019], ["Al", 0.1395, 0.639, 0.8354], ["Be", 0.5695, 0.8309, 0.8765], ["O", 0.8721, 0.1956, 0.6557], ["O", 0.6049, 0.8203, 0.7504], ["Be", 0.3542, 0.1611, 0.7835], ["O", 0.5054, 0.5466, 0.6583], ["O", 0.5573, 0.6021, 0.8079], ["O", 0.2838, 0.5537, 0.7896], ["O", 0.059, 0.8837, 0.8094]]}, "definitions": "The barrier for holes is the channel's valence edge less the insulator's, and that for electrons is the insulator's conduction edge less the channel's. By our own rule, the glass's valence edge passes over one filled level for every 20 anions, which in oxides usually puts it 0.2 to 0.7 eV under the highest, and with nitrogen can put it further. Its conduction edge passes over up to as many empty levels that are spread over fewer than ten atoms.", "run_times": ["r²SCAN and HSE06 on the channel's crystal (8 atoms): 8 s on 16 vCPUs (Intel Xeon).", "melt, quench and vibrations of the glass with PET-MAD, 6 runs (147 atoms): 2,526 to 6,368 s each on 4 vCPUs (AMD EPYC).", "r²SCAN relaxation of the glass in the DFT code, 6 runs (147 atoms): 114 to 233 s each on 16 vCPUs (AMD EPYC).", "levels of the glass in the DFT code, once with HSE06 and twice with dielectric-dependent PBE0, 6 runs (147 atoms): 139 to 283 s each on 16 vCPUs (AMD EPYC, Intel Xeon).", "melt and quench of the insulator on the channel with PET-MAD, 10 runs (306 atoms): 818 to 2,389 s each on 16 vCPUs (AMD EPYC, Intel Xeon).", "r²SCAN relaxation of the stack in the DFT code, 10 runs (402 atoms): 170 to 422 s each on 16 vCPUs (AMD EPYC, Intel Xeon)."]}